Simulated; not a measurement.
{"formula": "Zn2GaCr3Te8", "space_group": "R-3m", "property": "lattice thermal conductivity", "of": {"temperature_K": 300}, "method": {"name": "the phonons' Boltzmann equation with three-phonon, four-phonon and isotope scattering but none by electrons or spins, and wave-like tunnelling between branches, on forces from r²SCAN+rVV10", "program": "The DFT code, phono3py 4.13 and FourPhonon 1.3, with our own scripts for the force constants", "known_error": "In our test of r²SCAN near 300 K on 44 crystals that are bonded in three dimensions, it lay typically 13% above single crystals' measured values and 50% above polycrystals', and one in ten was off by a factor of 2. None of those was a metal or a magnet, or held hydrogen."}, "notes": ["The crystal is taken as perfectly ordered, and any mixing of its elements on one kind of site, as in a solid solution, would usually lower the conductivity, and greatly if their masses differ widely.", "The conductivity is a mean over directions, for the perfect lattice as it is at 0 K, whether or not that survives to this temperature.", "The force constants were fitted to the forces in 46 randomly displaced supercells, without the long-range forces of Born charges, which need a gap.", "The forces are those of the antiferromagnetic state that was calculated, at 0 K. Heat that the spins carry is left out, and so is their scattering of phonons. That scattering would lower the lattice's part, above all where the spins are disordered.", "The strongest bonds set the cubic forces' share, which says little of a loosely held atom.", "The carriers' medians are weighted by the heat that each mode carries, and that of the free path needn't be the product of the other two. These medians follow whichever modes still carry the heat, so more scattering can raise them.", "Branches are counted from the lowest at each wavevector.", "The phonons' mesh has 729 wavevectors, and a listed mode's share of the heat is that of all its equivalent wavevectors together. The modes nearest Γ also stand for the longer waves that the mesh misses, so their shares, and those of the lowest frequencies, depend on the mesh.", "Tunnelling between branches is in the conductivity, and is left out of the shares of the heat and of the medians.", "An element's sites are numbered in the order in which the structure lists them.", "The heat capacity and the diffusivity too are the vibrations' alone.", "The supercells' electrons are smeared by 0.2 eV, which weakens any anomaly that comes from the Fermi surface.", "Wavevectors q are in the reciprocal axes of the conventional cell.", "The values leave out spin–orbit coupling.", "The remaining notes are on the crystal's structure and ground state.", "The ground state's band edges weren't searched for again with spin–orbit coupling, so its gap with that may be too wide. The ground state's two gaps alone don't show whether spin–orbit coupling has inverted the bands.", "r²SCAN+rVV10 can give a metal moments that are too large, or that the real one lacks, and can choose the wrong order."], "caution": "The crystal's structure or ground state is in some doubt; see the notes after the results.", "values": {"conductivity_W_per_m_K": 5.4, "conductivity_by_axis_W_per_m_K": {"a": 5.6, "b": 5.6, "c": 4.9}, "isotopically_pure_conductivity_W_per_m_K": 5.5, "conductivity_in_100_nm_grains_W_per_m_K": 2.5, "conductivity_by_axis_within_one_100_nm_grain_W_per_m_K": {"a": 2.6, "b": 2.6, "c": 2.3}, "frequency_below_which_heat_is_carried_in_100_nm_grains_cm-1": {"50%": 46, "90%": 98}, "percent_of_heat_by_the_lowest_three_branches_in_100_nm_grains": 62, "lattice_thermal_diffusivity_mm2_per_s": 3.6, "isochoric_heat_capacity_MJ_per_m3_K": 1.5, "heat_carriers": {"median_free_path_nm": 150, "median_speed_km_per_s": 2.1, "median_lifetime_ps": 58, "percent_of_heat_capacity_that_carries_half_the_heat": 0.52}, "frequency_below_which_heat_is_carried_cm-1": {"50%": 31, "90%": 78}, "percent_of_heat_by_frequency_cm-1": {"0 to 20": 20, "20 to 30": 27, "30 to 40": 17, "40 to 50": 15, "50 to 60": 5, "60 to 70": 4, "70 to 80": 4, "80 to 90": 4, "90 to 100": 1, "over 100": 4}, "percent_of_heat_by_branch": {"1": 19, "2": 34, "3": 28, "4": 2, "5": 2, "6": 2, "7 to 42": 13}, "modes_that_carry_the_most_heat": [{"branch": 3, "at": "q = (1/9, 0, 0)", "equivalent_wavevectors": 6, "frequency_cm-1": 21, "speed_km_per_s": 4.0, "lifetime_ps": 190, "percent_of_heat": 9.0}, {"branch": 2, "at": "q = (1/9, 0, 0)", "equivalent_wavevectors": 6, "frequency_cm-1": 11, "speed_km_per_s": 2.1, "lifetime_ps": 390, "percent_of_heat": 5.5}, {"branch": 2, "at": "q = (0, 1/9, 1/3)", "equivalent_wavevectors": 6, "frequency_cm-1": 18, "speed_km_per_s": 2.2, "lifetime_ps": 250, "percent_of_heat": 3.4}, {"branch": 3, "at": "q = (1/9, 0, 1/3)", "equivalent_wavevectors": 6, "frequency_cm-1": 31, "speed_km_per_s": 3.8, "lifetime_ps": 73, "percent_of_heat": 3.0}, {"branch": 2, "at": "q = (1/9, 0, 1/3)", "equivalent_wavevectors": 6, "frequency_cm-1": 18, "speed_km_per_s": 2.3, "lifetime_ps": 190, "percent_of_heat": 2.7}, {"branch": 1, "at": "q = (0, 1/9, 1/3)", "equivalent_wavevectors": 6, "frequency_cm-1": 17, "speed_km_per_s": 2.2, "lifetime_ps": 180, "percent_of_heat": 2.5}, {"branch": 3, "at": "q = (1/9, 1/9, 1/3)", "equivalent_wavevectors": 12, "frequency_cm-1": 41, "speed_km_per_s": 3.6, "lifetime_ps": 41, "percent_of_heat": 2.4}, {"branch": 3, "at": "q = (0, 0, 1/3)", "equivalent_wavevectors": 2, "frequency_cm-1": 23, "speed_km_per_s": 4.1, "lifetime_ps": 120, "percent_of_heat": 2.4}], "heat_capacity_weighted_anharmonic_linewidth_percent_of_frequency": 1.2, "cubic_forces_at_classical_thermal_displacements_percent_of_harmonic": 19, "four_phonon_percent_of_heat_carrying_phonons_scattering": 7, "tunnelling_percent_of_conductivity": 2}, "structure": {"cell": {"a": 8.078, "c": 19.641}, "sites": [["Zn", "6c", 0, 0, 0.377], ["Ga", "3a", 0, 0, 0], ["Cr", "9d", 0.5, 0, 0.5], ["Te", "6c", 0, 0, 0.2417], ["Te", "18h", 0.156, 0.844, 0.0884]], "relaxed_in": "r²SCAN+rVV10", "starting_structure": "a calculated one, made by putting other elements into a structure from the Materials Project or the Crystallography Open Database and relaxing it with the learned potential PET-OMat"}, "ground_state": {"method": "r²SCAN+rVV10", "program": "dft", "energy_above_hull_meV_per_atom": 37, "magnetic_order": "antiferromagnetic"}, "notes_on_the_results": {"notes": ["In r²SCAN+rVV10 the crystal has no gap, or one of under 0.1 eV. Heat that electrons carry, which is most of a good metal's, is left out, and so is their scattering of phonons. In our test, InAs, InSb and black phosphorus, whose calculated gaps are under 0.1 eV, came within 13% of their measured conductivities. Cu, TiC and θ-TaN came within 15% of the lattice's part in published calculations that have that scattering, but W was 4 times as high. Al was about 2 to 3.5 times as high as published even without it. TiN, HfN, TaC and NbC, which were checked for their high values, were 4 to 9 times as high as published lattice parts.", "The conductivity would be 8% higher without four-phonon scattering, and unchanged in the relaxation-time approximation.", "Our own correction for the longest sound waves, which phono3py's mesh samples poorly, gives 15% of the conductivity.", "The grains' walls are taken to scatter every phonon. The conductivity in grains includes 0.13 W/(m K) of tunnelling, which was calculated again with the walls' scattering added to the modes' widths. The values by axis within one grain include tunnelling.", "By the fitted force constants, the lowest optical mode at Γ is 55 cm⁻¹, with 62% of its kinetic energy on Te (40% on Te2 and 23% on Te1) and 28% on Ga; and the lowest mode of the waves that double the cell, at q = (0, 0, 3/2), is 38 cm⁻¹, moving the atoms mostly perpendicular to c, with 78% of its kinetic energy on Te (53% on Te2 and 25% on Te1) and 16% on Cr. Under 40 cm⁻¹ the fit can be off by tens of cm⁻¹, and can hide a weak instability. A mode can be low because its atoms are heavy, so these shares needn't show which atom is held most loosely.", "A separate calculation of its harmonic spectrum, by frozen waves, found no imaginary mode at its own wavevectors.", "The remaining notes are on the crystal's structure and ground state.", "The ground state's bands, in r²SCAN+rVV10, touch or overlap only slightly, and that functional can close a real gap."]}, "run_times": {"this_property": ["Drawing of randomly displaced supercells: 2 s on 4 vCPUs (AMD EPYC).", "r²SCAN+rVV10 single point, 50 runs (spin-polarised): from 48 s (84 atoms, 2×2×2 k-mesh) to 8.6 min (140 atoms, 18 k-points) on 16 vCPUs, summing to 2.9 h.", "phono3py and FourPhonon, phonon Boltzmann transport with three-phonon scattering and randomly sampled four-phonon processes, after a fit of force constants to given forces (14 atoms, 729 three-phonon q-points): 4.7 min on 16 vCPUs (Intel Xeon).", "Together these used 48 vCPU-hours."]}}